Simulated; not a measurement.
{"formula": "BiMnO(AsO4)", "space_group": "P-1", "property": "refractive index and optical absorption", "method": {"name": "r²SCAN+U by independent particles, moved to HSE06's gap, without excitons, local fields, phonons or spin–orbit coupling", "program": "dft", "known_error": "We have no test on magnets, and in our tests on 54 other crystals with direct gaps over 1.2 eV, it missed the refractive index measured below the gap by 3% on average."}, "notes": ["In a magnet one shift for all transitions is crude, and those within an ion's own shell, which colour many such crystals, are missing. If p, d or f levels of Bi form a band edge, spin–orbit coupling mixes them, which can brighten a weak or forbidden transition, though not one that parity forbids, and can shrink the spread between polarisations.", "Spin–orbit coupling, which is left out, narrows the band gap by an estimated 0.23 eV, and may move the onsets by as much.", "The onsets share the error of HSE06's gap. In our tests on 44 magnetic insulators of 3d metals, HSE06 missed the measured gap, mostly an edge of absorption, by 0.7 eV on average, and was usually too wide.", "The remaining notes are on the crystal's structure and ground state.", "In our tests on oxides of divalent Mn or Ni, the gap in r²SCAN with a U was mostly too narrow, by up to 1.8 eV.", "With spin–orbit coupling a gap in r²SCAN+U is usually too narrow, so it needn't be nearer the real one than the gap without.", "r²SCAN+U can choose the wrong magnetic order, or give one to a crystal that really has none."], "caution": "The crystal's structure or ground state is in some doubt; see the notes after the results.", "structure": {"cell": {"a": 5.383, "b": 6.922, "c": 6.917, "alpha": 109.42, "beta": 96.45, "gamma": 109.05}, "sites": [["Bi", "2i", 0.0881, 0.027, 0.2565], ["Mn", "2i", 0.3269, 0.7159, 0.8669], ["As", "2i", 0.3489, 0.6193, 0.3224], ["O", "2i", 0.0967, 0.3752, 0.2828], ["O", "2i", 0.2218, 0.7245, 0.1637], ["O", "2i", 0.2637, 0.0469, 0.003], ["O", "2i", 0.3679, 0.407, 0.7397], ["O", "2i", 0.429, 0.7917, 0.5819]], "relaxed_in": "r²SCAN+U (U = 1.7 eV on Mn)", "starting_structure": "a calculated one from the Materials Project"}, "values": {"refractive_index_at_long_wavelengths": 2.0, "electronic_permittivity": 4.0, "refractive_index_at_589_nm": 2.05, "refractive_index_at_589_nm_by_polarisation": {"nearly perpendicular to the ac plane": 2.02, "at 36° from c": 2.05, "at 43° from a": 2.09}, "birefringence_at_long_wavelengths": 0.058, "birefringence_at_589_nm": 0.062, "abbe_number": 25, "onset_of_direct_absorption_at_1_per_μm_eV": 3.63, "onset_above_band_gap_eV": 0.01, "onset_of_direct_absorption_at_10_per_μm_eV": 4.85, "direct_absorption_at_589_nm_per_μm": 0, "efficiency_of_an_ideal_solar_cell_0.5_μm_thick_by_direct_absorption_percent": 0.7}, "ground_state": {"method": "r²SCAN+U", "program": "dft", "energy_above_hull_meV_per_atom": 0, "magnetic_order": "antiferromagnetic"}, "notes_on_the_results": {"notes": ["Every transition is moved up by 0.90 eV, which makes the least direct gap 3.63 eV, as in HSE06. That is also its band gap.", "The transition across r²SCAN+U's least direct gap is weak: its Kane energy 2|p|²/m is 0.29 eV, as a mean over polarisations. The first transition at that point whose mean Kane energy is 1 eV or more lies 1.41 eV higher.", "Some polarisation reaches 1 per μm at 3.63 eV, and at 4.05 eV all of them do, a spread of 0.42 eV. The first polarisation lies at 33° from a and the last at 8° from c, 86° apart.", "Up to 11 eV, the mean ε₂, smoothed, has a peak of 4.7 at 7.2 eV.", "The remaining notes are on the crystal's structure and ground state.", "The ground state's band edges weren't searched for again with spin–orbit coupling, so its gap with that may be too wide."]}, "run_times": {"this_property": ["HSE06 single point with band energies (32 atoms, 18 k-points, bands at 3 k-points, spin-polarised): 2.2 min on 16 vCPUs (Intel Xeon).", "r²SCAN+U single point with independent-particle optics, 2 runs (32 atoms, 105 k-points, spin-polarised): 2.1 min (1 k-point for the optics, 70 empty bands) and 38 min (116 empty bands) on 16 vCPUs (AMD EPYC).", "Together these used 11 vCPU-hours."]}}